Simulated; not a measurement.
{"formula": "Cs2Ag2TiSe4", "space_group": "C222", "property": "electric field gradients and quadrupole couplings", "method": {"name": "r²SCAN+rVV10", "program": "dft", "known_error": "In our tests on 74 crystals, 83 quadrupole couplings of various elements lay typically 10% from the measured ones, and within 25% four times in five, though small ones can be far off."}, "notes": ["The gradients are for atoms at rest. Vzz is the tensor's principal value of largest size. A coupling is the size of eQVzz/h, for the isotope's tabulated quadrupole moment Q (Stone, IAEA, INDC(NDS)-0833, 2021). A site's number counts its element's sites in the structure's order.", "The remaining notes are on the crystal's structure and ground state.", "r²SCAN+rVV10 puts Cu's and Ag's filled d levels too high, so such a compound's gap is typically 0.6 to 1.1 eV too narrow, and can close."], "structure": {"cell": {"a": 6.208, "b": 14.115, "c": 6.177}, "sites": [["Cs", "4k", 0.25, 0.25, 0.2724], ["Ag", "2a", 0, 0, 0], ["Ag", "2c", 0.5, 0, 0.5], ["Ti", "2b", 0, 0.5, 0], ["Se", "8l", 0.2221, 0.3968, 0.7797]], "relaxed_in": "r²SCAN+rVV10", "starting_structure": "a calculated one, made by putting other elements into a structure from the Materials Project or the Crystallography Open Database and relaxing it with the learned potential PET-OMat"}, "values": {"sites": {"Cs": {"Vzz_1e21_V_per_m2": -5.19, "asymmetry": 0.57, "isotope": "133Cs", "quadrupole_coupling_size_MHz": 0.431, "highest_NQR_line_MHz": 0.089}, "Ag1": {"Vzz_1e21_V_per_m2": -3.98, "asymmetry": 0.39}, "Ag2": {"Vzz_1e21_V_per_m2": -4.03, "asymmetry": 0.46}, "Ti": {"Vzz_1e21_V_per_m2": -1.3, "asymmetry": 0.06, "Vzz_axis": "along b", "isotope": "49Ti", "quadrupole_coupling_size_MHz": 7.77, "highest_NQR_line_MHz": 1.66}, "Se": {"Vzz_1e21_V_per_m2": 9.16, "asymmetry": 0.72}}}, "ground_state": {"method": "r²SCAN+rVV10", "program": "dft", "energy_above_hull_meV_per_atom": 0, "magnetic_order": "none"}, "run_times": {"this_property": ["r²SCAN+rVV10 single point with electric field gradients (9 atoms, 144 k-points): 81 s on 4 vCPUs (Intel Xeon)."]}}